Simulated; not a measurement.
{"formula": "NaTl3VCl6", "space_group": "R-3m", "property": "relaxed structure and formation energy", "method": {"name": "r²SCAN+U+rVV10 (U = 1 eV on V)", "program": "our DFT code", "known_error": "On oxides and halides with a U in our tests, it missed measured formation enthalpies by 0.03 eV per atom and volumes by 2% on average. Its competing phases and elements may have used any of our builds. Put on one zero, their energies agreed within 0.13 meV per atom in nine of ten, but about one magnetic run in fifty ended in another state."}, "notes": ["A learned potential took the relaxation's first steps, and DFT finished it. No distortion of lower symmetry was looked for, except any that an order of spins or orbitals brings, so the crystal may be unstable against one.", "The values with spin–orbit coupling rest on a further run, with no atom moved and the spins started along c. All the others leave it out. In our tests on six compounds, our DFT code and VASP differed by 0.01 eV per atom on average in the coupling's effect on the formation energy.", "The hull is built from a list of measured and predicted phases of these elements, in the same method. Most of those were relaxed by a learned potential and then loosely by DFT, which in a few left the potential's cell as it was.", "The energies of the metals with a U, and of O₂, F₂ and Cl₂, each have a shift that is fitted to measured formation enthalpies.", "The formation energy is relative to bcc Na, hcp Tl, V's fitted energy and Cl₂'s fitted energy.", "Our list of phases has no other structure of this formula, so none was compared.", "Its gap is called direct or indirect in the zone of the magnetic cell, which is twice as large as the crystal's primitive cell and folds its bands.", "In our tests on five chlorides and bromides, the gap in r²SCAN with a U was up to 1.5 eV too narrow.", "With spin–orbit coupling a gap in r²SCAN+U+rVV10 is usually too narrow, so it needn't be nearer the real one than the gap without.", "r²SCAN+U+rVV10 can choose the wrong magnetic order, or give one to a crystal that really has none."], "structure": {"cell": {"a": 12.818, "c": 6.722}, "sites": [["Na", "3a", 0, 0, 0], ["Tl", "9e", 0.5, 0, 0], ["V", "3b", 0, 0, 0.5], ["Cl", "18h", 0.091, 0.909, 0.7241]], "relaxed_in": "r²SCAN+U+rVV10 (U = 1 eV on V)", "before_relaxation": {"source": "a calculated one, made by putting other elements into a structure from the Materials Project or the Crystallography Open Database and relaxing it with the learned potential PET-OMat", "space_group": "R-3m", "cell": {"a": 13.113, "c": 7.008}, "sites": [["Na", "3a", 0, 0, 0], ["Tl", "9e", 0.5, 0, 0], ["V", "3b", 0, 0, 0.5], ["Cl", "18h", 0.0889, 0.9111, 0.7136]]}}, "values": {"formation_energy_eV_per_atom": -1.396, "energy_above_hull_meV_per_atom": 68, "band_gap_eV": 1.92, "gap_is_direct": true, "least_direct_gap_eV": 1.92, "density_g_per_cm3": 4.69, "volume_Å3_per_atom": 28.98, "magnetic_order": "antiferromagnetic", "kind_of_order_is_decided_in_this_method": true, "net_moment_μB_per_formula_unit": 0.0, "formation_energy_with_spin_orbit_eV_per_atom": -1.347, "band_gap_with_spin_orbit_eV": 1.64, "dimensions_of_bonding": 3, "is_polar": false, "nearest_neighbours_Å": {"V–Cl": 2.52, "Na–Cl": 2.74, "Tl–Cl": 3.12}, "neighbours": {"Na": "6 Cl at 2.74 Å [NaCl₆ octahedron, angles 79 to 101°]", "Tl": "6 Cl (2 at 3.12 and 4 at 3.23 Å)", "V": "6 Cl at 2.52 Å [VCl₆ octahedron]", "Cl": "1 V at 2.52 Å, 1 Na at 2.74 Å and 3 Tl (1 at 3.12 and 2 at 3.23 Å)"}, "shortest_distances_of_other_pairs_Å": {"Na–V": 3.36, "Tl–V": 3.87}, "lowest_mixture_of_other_formulas": [{"formula": "TlVCl3", "space_group": "Pnma", "share_of_atoms": 0.455, "formation_energy_eV_per_atom": -1.459, "structure_is_by_analogy": true}, {"formula": "TlCl", "space_group": "Pm-3m", "share_of_atoms": 0.364, "formation_energy_eV_per_atom": -1.158, "structure_is_from": "the Materials Project"}, {"formula": "NaCl", "space_group": "Fm-3m", "share_of_atoms": 0.182, "formation_energy_eV_per_atom": -2.091, "structure_is_from": "the Materials Project"}], "energy_above_that_mixture_meV_per_atom": 68}, "notes_on_the_results": {"notes": ["The lowest orders that were compared lie within 1 meV per magnetic atom of each other, so in this method the crystal would order only below about 10 K, if at all, unless other pairs of spins couple more strongly.", "Through its 6 Cl, Na shares faces with 2 V, edges with 6 Tl, and corners with 6 Tl. Through its 6 Cl, Tl shares faces with 2 V, edges with 2 Na and 4 Tl, and corners with 2 Na and 4 Tl (Tl–Cl–Tl 165°). Through its 6 Cl, V shares faces with 2 Na and 6 Tl.", "Occupations of the d shells' natural orbitals, out of 1 for each spin, with U = 1 eV on V: V, majority 0.99 × 2, 0.98, 0.16 × 2 and minority 0.13 × 2, 0.03 × 3."]}, "run_times": {"relaxation_and_ground_state": ["Our DFT code, r²SCAN+U+rVV10 single point, 5 runs (spin-polarised): from 10 s (11 atoms, 3×3×3 k-mesh, light settings) to 20 s (22 atoms, 16 k-points, light settings) on 4 vCPUs (Intel Xeon), summing to 78 s.", "Our DFT code, r²SCAN+U+rVV10 single point, 2 runs (22 atoms, spin-polarised, light settings): 8 s (14 k-points) and 9 s (16 k-points) on 16 vCPUs (Intel Xeon).", "Our DFT code, r²SCAN+U+rVV10 relaxation, 4 runs (spin-polarised): from 11 s (11 atoms, 28 k-points, 6 steps) to 19 s (22 atoms, 80 k-points, 2 steps) on 16 vCPUs (Intel Xeon), summing to 56 s.", "Our DFT code, r²SCAN+U+rVV10 single point (11 atoms, 3×3×3 k-mesh, light settings): 40 s on 4 vCPUs (Intel Xeon).", "Our DFT code, r²SCAN+U+rVV10 single point with band energies, 3 runs (22 atoms, spin-polarised): from 17 s (3×3×3 k-mesh, bands at 7 k-points) to 22 s (80 k-points, bands at 27 k-points) on 16 vCPUs (Intel Xeon), summing to 57 s.", "Our DFT code, r²SCAN+U+rVV10+SOC single point with band energies, 2 runs (22 atoms, 3×3×3 k-mesh): 28 s (bands at 7 k-points) and 49 s (with a search for the band edges over many further k-points) on 16 vCPUs (Intel Xeon).", "Together these used 63 vCPU-minutes."]}}